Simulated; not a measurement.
{"formula": "Ti6GeC3", "space_group": "P2_1/m", "property": "orbital make-up of the electronic states", "method": {"name": "r²SCAN, with Löwdin's projections of the states", "program": "our DFT code", "known_error": "In our tests on 61 crystals, our DFT code and VASP agreed within 0.05 eV on a centre and 1 point on a share nine times in ten, but another choice of orbitals often changes a share by 10 to 60% of itself, and typically moves a centre by 0.1 eV, or by 0.3 for an early metal's d and 0.7 for a metal's p."}, "notes": ["Our DFT code projects the states on free atoms' orbitals, made orthogonal by Löwdin's method, and our own script averages over energy, so counts and shares are approximate.", "A shell's centre is the mean energy of the middle 80% of its filled states, over all its element's atoms, and its marks are the means around their 10% and 90% points. Its count includes its share of the bonds, so a formally empty shell has one too.", "Energies are from the Fermi level, and states are counted down to −17 eV. A shell may have gaps between its marks, so its centre is a mean and needn't be a level. Weight in a distant band can pull a mark far out, and the centre too.", "Densities of states are of both spins, and are converged to about 5%, except beside narrow peaks and in dips. Those at the Fermi level are averaged over about 0.1 eV, so beside a steep edge they take in its tail.", "The rest of the states lies in shells that aren't named, such as most elements' outer s, or in no orbital, as between the atoms. Most metals' empty p shells aren't projected on, so their neighbours' counts and shares take in part of that weight."], "values": {"filled_shells": {"Ti 3d": {"electrons_per_atom": 2.8, "centre_eV": -2.18, "lower_mark_eV": -6.3, "upper_mark_eV": -0.3}, "Ge 4s": {"electrons_per_atom": 1.5, "centre_eV": -8.85, "lower_mark_eV": -10.0, "upper_mark_eV": -5.6}, "Ge 4p": {"electrons_per_atom": 3.2, "centre_eV": -2.81, "lower_mark_eV": -5.3, "upper_mark_eV": -1.5}, "C 2p": {"electrons_per_atom": 3.4, "centre_eV": -3.47, "lower_mark_eV": -4.9, "upper_mark_eV": -2.4}}, "states_at_the_fermi_level_per_eV_per_atom": 0.58, "mean_states_per_eV_per_atom_in_ranges_from_the_fermi_level": {"−1.5 to 0 eV": 0.6, "−0.3 to 0 eV": 0.62, "0 to 0.3 eV": 0.45, "0 to 1.5 eV": 0.6}, "shares_at_the_fermi_level_percent": {"Ti 3d": 86, "C 2p": 3, "Ge 4p": 3, "the rest": 8}, "states_at_the_fermi_level_per_eV_per_atom_of_its_element": {"Ti 3d": 0.83, "Ge 4s": 0.012, "Ge 4p": 0.16, "C 2p": 0.066}}, "structure": {"cell": {"a": 8.829, "b": 3.075, "c": 9.876, "beta": 103.1}, "sites": [["Ti", "2e", 0.0226, 0.25, 0.1258], ["Ti", "2e", 0.178, 0.25, 0.7454], ["Ti", "2e", 0.3023, 0.25, 0.2936], ["Ti", "2e", 0.4205, 0.25, 0.5858], ["Ti", "2e", 0.7005, 0.25, 0.973], ["Ti", "2e", 0.8829, 0.25, 0.5397], ["Ge", "2e", 0.5522, 0.25, 0.1835], ["C", "2e", 0.1365, 0.25, 0.9492], ["C", "2e", 0.6524, 0.25, 0.5633], ["C", "2e", 0.9832, 0.25, 0.3459]], "relaxed_in": "r²SCAN", "starting_structure": "a calculated one from the Alexandria database"}, "ground_state": {"method": "r²SCAN", "program": "our DFT code", "energy_above_hull_meV_per_atom": 108, "magnetic_order": "none"}, "notes_on_the_results": {"notes": ["Within 1.5 eV of the Fermi level the density of states, per eV and atom and averaged over about 0.1 eV, is highest (0.79) at the upper end of that range. Within 1.5 eV of the Fermi level it is lowest (0.19) at the lower end of that range."]}, "run_times": {"this_property": ["Our DFT code, r²SCAN single point with density of states (20 atoms, 192 k-points, 1,176-point k-mesh for the density of states): 85 s on 16 vCPUs (Intel Xeon)."]}}